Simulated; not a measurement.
{"formula": "BaSrAs3", "space_group": "Cmmm", "property": "electric field gradients and quadrupole couplings", "method": {"name": "r²SCAN+rVV10", "program": "dft", "known_error": "In our tests on 74 crystals, 83 quadrupole couplings of various elements lay typically 10% from the measured ones, and within 25% four times in five, though small ones can be far off."}, "notes": ["The gradients are for atoms at rest. Vzz is the tensor's principal value of largest size. A coupling is the size of eQVzz/h, for the isotope's tabulated quadrupole moment Q (Stone, IAEA, INDC(NDS)-0833, 2021). A site's number counts its element's sites in the structure's order."], "caution": "Some of these results are doubtful; see the notes after them.", "structure": {"cell": {"a": 8.603, "b": 14.51, "c": 4.571}, "sites": [["Ba", "2a", 0, 0, 0], ["Ba", "2b", 0.5, 0, 0], ["Sr", "4e", 0.25, 0.25, 0], ["As", "4j", 0, 0.19, 0.5], ["As", "8q", 0.2485, 0.407, 0.5]], "relaxed_in": "r²SCAN+rVV10", "starting_structure": "a calculated one from the Alexandria database"}, "values": {"sites": {"Ba1": {"Vzz_1e21_V_per_m2": 4.6, "asymmetry": 0.37, "isotope": "137Ba", "quadrupole_coupling_size_MHz": 26.3, "highest_NQR_line_MHz": 13.4}, "Ba2": {"Vzz_1e21_V_per_m2": 8.34, "asymmetry": 0.45, "isotope": "137Ba", "quadrupole_coupling_size_MHz": 47.6, "highest_NQR_line_MHz": 24.6}, "Sr": {"Vzz_1e21_V_per_m2": 4.04, "asymmetry": 0.62, "isotope": "87Sr", "quadrupole_coupling_size_MHz": 29.8, "highest_NQR_line_MHz": 4.81}, "As1": {"Vzz_1e21_V_per_m2": -30.6, "asymmetry": 0.25, "Vzz_axis": "along c", "isotope": "75As", "quadrupole_coupling_size_MHz": 230, "highest_NQR_line_MHz": 116}, "As2": {"Vzz_1e21_V_per_m2": -28.1, "asymmetry": 0.9, "Vzz_axis": "along c", "isotope": "75As", "quadrupole_coupling_size_MHz": 211, "highest_NQR_line_MHz": 119}}}, "ground_state": {"method": "r²SCAN+rVV10", "program": "dft", "energy_above_hull_meV_per_atom": 115, "magnetic_order": "none"}, "notes_on_the_results": {"notes": ["By Löwdin's projections, As1's p orbital along the axis of Vzz holds 1.49 electrons, and the two across it 1.01 each on average; As2's p orbital along the axis of Vzz holds 1.47 electrons, and the two across it 1.06 each on average. These counts move charge from anions to cations, so they compare only between sites with like neighbours, and to about 0.03 electron. In our tests such counts followed large changes of a gradient, but not always those of about 10%.", "At Ba1, Ba2 and Sr, a coarser mesh of k-points may change the gradient by up to a quarter, or by 0.04 × 10²¹ V/m² where it is small.", "Where the asymmetry is near 1, Vzz's sign and axis say little."]}, "run_times": {"this_property": ["r²SCAN+rVV10 single point with electric field gradients, 2 runs (10 atoms): 35 s (720 k-points) and 36 s (1,440 k-points) on 16 vCPUs (Intel Xeon).", "r²SCAN+rVV10 single point (10 atoms, 324 k-points): 10 s on 16 vCPUs (AMD EPYC).", "Together these used 22 vCPU-minutes."]}}